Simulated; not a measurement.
{"formula": "LiMgGe", "space_group": "Pmmn", "property": "optical response and colour of a metal", "method": {"name": "r²SCAN", "program": "dft", "known_error": "In our tests on 21 metals, its reflectance near 633 nm missed the measured one by 4 percentage points in the median, but by 19 to 28 in copper, TiN and AuAl₂, and in an earlier test by 38 in VN."}, "notes": ["The spectrum is that of independent particles, without local fields or spin–orbit coupling. The free electrons' damping isn't calculated, but taken as 0.1 eV. The transitions between bands are smeared by 0.1 eV, and their lifetimes, which would smooth peaks and dips, are left out.", "A reflectance is a flat surface's at normal incidence, and the colour is that of its mirror reflection in daylight. They and ε are means over polarisations. The film is free-standing and has that mean ε, and the sunlight is AM1.5G. The sphere is far smaller than the wavelength, and a value for a range is a mean over photon energy. The dip is the lowest clear local minimum from 390 to 750 nm, and its place is only rough.", "The lowest plasmon is taken as the first energy at which ε₁ rises through zero with an ε₂ under 2, or under 5 if that zero is sharp. The strongest peak of energy loss can lie far higher. Over 8 eV ε₁ often grazes zero, so the plasmon can be many eV wide, and another zero could have counted. Its energy hasn't been tested against measurement."], "caution": "The crystal's structure or ground state is in some doubt; see the notes after the results.", "values": {"unscreened_plasma_energy_of_free_electrons_eV": 5.57, "least_unscreened_plasma_energy_over_polarisations_eV": 1.28, "polarisation_of_plasmon_and_onset": "along a", "lowest_plasmon_eV": 14.02, "interband_onset_eV": null, "reflectance_percent": {"450 nm": 55, "550 nm": 43, "633 nm": 51, "650 nm": 52}, "permittivity_at_633_nm": {"ε1": 11, "ε2": 3.5}, "dip_in_reflectance": {"wavelength_nm": 580, "reflectance_percent": 41}, "interband_ε2": {"0.5 eV": 4.0, "0.75 eV": 3.5, "1 eV": 2.0, "1.25 eV": 1.6, "1.5 eV": 1.5, "2 eV": 3.3, "3 eV": 29, "5 eV": 6.8}, "colour_CIELAB": {"L*": 73, "a*": 6, "b*": -10, "C*": 11}, "sunlight_absorbed_by_an_opaque_piece_percent": 47, "daylight_through_a_10_nm_film_percent": 37, "width_of_hyperbolic_range_eV": 1.58, "absorption_of_a_small_sphere_in_water_um2_per_um3": {"400 to 700 nm": 9.5, "700 to 1350 nm": 3.0}, "mean_interband_ε2_from_800_to_2500_nm": 2.4}, "structure": {"origin_choice": 2, "cell": {"a": 3.239, "b": 4.288, "c": 7.502}, "sites": [["Li", "2a", 0.25, 0.25, 0.0298], ["Mg", "2b", 0.25, 0.75, 0.6223], ["Ge", "2b", 0.25, 0.75, 0.2534]], "relaxed_in": "r²SCAN", "starting_structure": "a calculated one from the Alexandria database"}, "ground_state": {"method": "r²SCAN", "program": "dft", "energy_above_hull_meV_per_atom": 29, "magnetic_order": "none"}, "notes_on_the_results": {"notes": ["The free electrons' plasma energy is 5.57 eV (8.7 along a, 3.9 along b and 1.3 along c). The plasmon is given for light polarised along a, where the crystal conducts best. That polarisation's ε₁ first rises through zero at 2.16 eV, but with an ε₂ of 6.2 that is too damped to count as a plasmon. The lowest zero that is sharp, or has little loss, is the plasmon at 14.02 eV. By axis, the lowest plasmons are: none under 8 eV (a zero at 2.16 eV is too damped) along a, 1.07 eV along b and none under 8 eV (a zero at 0.36 eV is too damped) along c.", "Up to 8 eV, the mean ε₂ of the transitions between bands has a local peak of 30 at 3.0 eV. For light polarised along a, the ε₂ of the transitions between bands is already over 1 at 0.3 eV, the lowest energy that is looked at, so no onset is given. A clear window, in which it stays under 1 just above the plasmon, is looked for only where the plasmon lies under 5 eV.", "At 633 nm, by axis, ε is −6.7 + 3.7i along a, 17 + 2.7i along b and 22 + 4.0i along c. Depending on the polarisation, it reflects 72% along a, 38% along b and 42% along c, a contrast of 35 points by the unrounded values.", "Between 0.5 and 5 eV, a small sphere of it in water absorbs with its most prominent peak at 2.04 eV, where its cross-section for each volume is 18 μm² per μm³ and ε is −3.9 + 4.1i for the polarisation that absorbs most. By 5 eV that cross-section has risen further, to 67. The sphere's plasmon needs ε₁ near −3.5 and a small ε₂.", "From 0.45 eV to 2.03 eV the crystal is hyperbolic: ε₁ is negative for one polarisation and positive for another, and in both larger in size than ε₂. The loss matters least at 1.04 eV, where ε is −61 + 9.5i along a, −1.1 + 3.2i along b and 13 + 1.1i along c. Its lower end is set by the positive ε₁, and just beyond it ε is 4.5 + 4.8i along c. Its upper end is set by the negative ε₁, and just beyond it ε is −3.9 + 4.1i along a.", "The remaining notes are on the crystal's structure and ground state.", "Learned potentials relaxed some other structures of this formula and put them higher, and DFT didn't calculate them, so one may still be lower."]}, "run_times": {"this_property": ["r²SCAN single point with independent-particle optics (6 atoms, 560 k-points, 280-point k-mesh for the optics, 60 bands, k·p interpolation between the k-points): 25 s on 4 vCPUs (AMD EPYC)."]}}